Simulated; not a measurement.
{"formula": "CaYO(BO3)", "space_group": "Pnma", "property": "core-level binding energy in X-ray photoemission", "of": {"line": "Ca 2p3/2"}, "method": {"name": "HSE06 without the valence electrons' spin–orbit coupling, with a core electron taken out of one atom in a supercell of 84 atoms, and the valence electrons relaxed (ΔSCF)", "program": "dft", "known_error": "In our tests without moments, this calculation in HSE06 missed 25 measured lines of B to Ti by 0.45 eV on average, mostly on the low side."}, "notes": ["The hole leaves the supercell charged. The DFT code adds 0.63 eV for its periodic images, with the electrons' permittivity of 3.1 to 3.2 that it gives in r²SCAN.", "Counted from the valence band's top, an energy tells as much of that top as of the atom's charge, and a spectrum that is counted from the Fermi level would lie higher.", "The energies are the calculation's own, with no measured line to set their scale. In the supercell, the DFT code's search for a lower state of the electrons was off. Satellites, vibrations and surfaces are left out.", "The remaining notes are on the crystal's structure and ground state.", "The gap in r²SCAN is typically 20 to 30% too narrow, by our tests."], "structure": {"cell": {"a": 10.445, "b": 3.58, "c": 9.599}, "sites": [["Ca", "4c", 0.0834, 0.25, 0.1698], ["Y", "4c", 0.1126, 0.25, 0.5875], ["B", "4c", 0.1997, 0.25, 0.8685], ["O", "4c", 0.0065, 0.25, 0.3856], ["O", "4c", 0.0676, 0.25, 0.8511], ["O", "4c", 0.2511, 0.25, 0.0006], ["O", "4c", 0.2761, 0.25, 0.7502]], "relaxed_in": "r²SCAN", "starting_structure": "a calculated one from the Materials Project"}, "values": {"binding_energy_from_the_valence_band_top_eV": 342.94, "counted_from": "the valence band's top"}, "ground_state": {"method": "r²SCAN", "program": "dft", "energy_above_hull_meV_per_atom": 0, "magnetic_order": "none"}, "notes_on_the_results": {"notes": ["The same calculation in plain r²SCAN gives 346.23 eV. Part of that difference is the core's own, and alike in all of the element's crystals."]}, "run_times": {"this_property": ["HSE06 single point (28 atoms, 12 k-points): 23 s on 16 vCPUs (AMD EPYC).", "r²SCAN DFPT permittivity and Born charges with their ground state (28 atoms, 32 k-points, further k-points of its own for the field's response): 62 s on 4 vCPUs (Intel Xeon 6975P-C).", "pydefect, image-charge correction: 2 s on 4 vCPUs (AMD EPYC).", "HSE06 ΔSCF core-level binding energy from a ground state and a spin-polarised core-hole run (84 atoms, 4 k-points): 24 min on 32 vCPUs (AMD EPYC).", "r²SCAN single point (28 atoms, 12 k-points): 14 s on 4 vCPUs (AMD EPYC).", "r²SCAN ΔSCF core-level binding energy from a ground state and a spin-polarised core-hole run (84 atoms, 4 k-points): 65 s on 16 vCPUs (AMD EPYC).", "Together these used 14 vCPU-hours."]}}